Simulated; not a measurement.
{"formula": "Mg6Rh5Cu", "space_group": "Immm", "property": "optical response and colour of a metal", "method": {"name": "r²SCAN", "program": "dft", "known_error": "In our tests on 21 metals, its reflectance near 633 nm missed the measured one by 4 percentage points in the median, but by 19 to 28 in copper, TiN and AuAl₂, and in an earlier test by 38 in VN."}, "notes": ["The spectrum is that of independent particles, without local fields or spin–orbit coupling. The free electrons' damping isn't calculated, but taken as 0.1 eV. The transitions between bands are smeared by 0.1 eV, and their lifetimes, which would smooth peaks and dips, are left out.", "A reflectance is a flat surface's at normal incidence, and the colour is that of its mirror reflection in daylight. They and ε are means over polarisations. The film is free-standing and has that mean ε, and the sunlight is AM1.5G. The sphere is far smaller than the wavelength, and a value for a range is a mean over photon energy.", "The lowest plasmon is taken as the first energy at which ε₁ rises through zero with an ε₂ under 2, or under 5 if that zero is sharp. The strongest peak of energy loss can lie far higher. Over 8 eV ε₁ often grazes zero, so the plasmon can be many eV wide, and another zero could have counted. Its energy hasn't been tested against measurement."], "values": {"unscreened_plasma_energy_of_free_electrons_eV": 5.13, "least_unscreened_plasma_energy_over_polarisations_eV": 4.82, "polarisation_of_plasmon_and_onset": "none, as they are those of the mean ε", "lowest_plasmon_eV": 15.1, "interband_onset_eV": null, "reflectance_percent": {"450 nm": 56, "550 nm": 62, "633 nm": 63, "650 nm": 63}, "permittivity_at_633_nm": {"ε1": -8.7, "ε2": 18}, "interband_ε2": {"0.5 eV": 72, "0.75 eV": 31, "1 eV": 21, "1.25 eV": 20, "1.5 eV": 21, "2 eV": 17, "3 eV": 7.8, "5 eV": 5.7}, "plasmonic_quality_−ε1/ε2_at_633_nm": 0.49, "colour_CIELAB": {"L*": 83, "a*": -2, "b*": 6, "C*": 6}, "sunlight_absorbed_by_an_opaque_piece_percent": 34, "daylight_through_a_10_nm_film_percent": 28, "width_of_hyperbolic_range_eV": 0.0, "absorption_of_a_small_sphere_in_water_um2_per_um3": {"400 to 700 nm": 23, "700 to 1350 nm": 5.7}, "mean_interband_ε2_from_800_to_2500_nm": 28}, "structure": {"cell": {"a": 4.346, "b": 6.244, "c": 13.05}, "sites": [["Mg", "4g", 0, 0.2423, 0], ["Mg", "8l", 0, 0.2538, 0.331], ["Rh", "2b", 0, 0.5, 0.5], ["Rh", "4i", 0, 0, 0.1669], ["Rh", "4j", 0.5, 0, 0.3397], ["Cu", "2c", 0.5, 0.5, 0]], "relaxed_in": "r²SCAN", "starting_structure": "a calculated one from the Alexandria database"}, "ground_state": {"method": "r²SCAN", "program": "dft", "energy_above_hull_meV_per_atom": 0, "magnetic_order": "none"}, "notes_on_the_results": {"notes": ["The free electrons' plasma energy is 5.13 eV (5.4 along a, 5.2 along b and 4.8 along c). The mean ε₁ first rises through zero at 6.85 eV, but with an ε₂ of 2.1 that is too damped to count as a plasmon. With such a loss a zero counts only if its width is under a fifth of its energy, and this one's width is 2.23 eV. The lowest zero that is sharp, or has little loss, is the plasmon at 15.10 eV. By axis, the lowest plasmons are: none under 8 eV (a zero at 6.82 eV is too damped) along a, 6.90 eV along b and none under 8 eV (a zero at 6.81 eV is too damped) along c.", "The mean ε₂ of the transitions between bands is already over 1 at 0.3 eV, the lowest energy that is looked at, so no onset is given. A clear window, in which it stays under 1 just above the plasmon, is looked for only where the plasmon lies under 5 eV.", "At 633 nm, depending on the polarisation, it reflects 64% along a, 62% along b and 63% along c, a contrast of 2 points.", "The absorption of a small sphere of it in water has no strong, clear peak between 0.5 and 5 eV, but rises to 91 μm² per μm³ by 5 eV. The sphere's plasmon needs ε₁ near −3.5 and a small ε₂.", "From 6.82 eV to 6.89 eV, ε₁ is negative for one polarisation and positive for another. But to count as hyperbolic it has to be larger in size than ε₂ in both, and no such range is 0.05 eV wide. Within that stretch it comes nearest at 6.87 eV, where ε is 0.08 + 2.2i along a, −0.07 + 1.9i along b and 0.09 + 2.2i along c."]}, "run_times": {"this_property": ["r²SCAN single point with independent-particle optics (12 atoms, 320 k-points, 160-point k-mesh for the optics, 164 bands, k·p interpolation between the k-points): 2.5 min on 4 vCPUs (AMD EPYC)."]}}